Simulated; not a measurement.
{"formula": "Ca3PdSn3", "space_group": "C2/m", "property": "electric field gradients and quadrupole couplings", "method": {"name": "r²SCAN", "program": "our DFT code", "known_error": "In our tests on 74 crystals, 83 quadrupole couplings of various elements lay typically 10% from the measured ones, and within 25% four times in five, though small ones can be far off."}, "notes": ["The gradients are for atoms at rest. Vzz is the tensor's principal value of largest size. A coupling is the size of eQVzz/h, for the isotope's tabulated quadrupole moment Q (Stone, IAEA, INDC(NDS)-0833, 2021). A site's number counts its element's sites in the structure's order.", "Spin–orbit coupling is left out, which can move the gradients at and beside Sn. In our tests it moved some heavy elements' by next to nothing, and Bi's in Bi₂Se₃ by over half.", "The gradient at Pd is what is left of large parts that cancel. In our repeats of gradients over 0.3 × 10²¹ V/m² that passed our other checks, our DFT code's and VASP's sizes differed by over a quarter at 3 of 36 sites of Pd and 12 of 55 of Pt."], "caution": "Some of these results are doubtful; see the notes after them.", "structure": {"cell": {"a": 11.242, "b": 4.692, "c": 15.227, "beta": 109.42}, "sites": [["Ca", "4i", 0.0318, 0, 0.3849], ["Ca", "4i", 0.0968, 0, 0.9192], ["Ca", "4i", 0.2398, 0, 0.2349], ["Pd", "4i", 0.2548, 0, 0.6055], ["Sn", "4i", 0.3567, 0, 0.4593], ["Sn", "4i", 0.3829, 0, 0.9224], ["Sn", "4i", 0.4672, 0, 0.761]], "relaxed_in": "r²SCAN", "starting_structure": "a calculated one from the Alexandria database"}, "values": {"sites": {"Ca1": {"Vzz_1e21_V_per_m2": 0.62, "asymmetry": 0.74, "Vzz_axis": "towards a neighbouring Pd", "isotope": "43Ca", "quadrupole_coupling_size_MHz": 0.612, "highest_NQR_line_MHz": 0.123}, "Ca2": {"Vzz_1e21_V_per_m2": 0.55, "asymmetry": 0.42, "Vzz_axis": "along b", "isotope": "43Ca", "quadrupole_coupling_size_MHz": 0.539, "highest_NQR_line_MHz": 0.113}, "Ca3": {"Vzz_1e21_V_per_m2": -0.71, "asymmetry": 0.94, "Vzz_axis": "towards a neighbouring Sn", "isotope": "43Ca", "quadrupole_coupling_size_MHz": 0.7, "highest_NQR_line_MHz": 0.136}, "Pd": {"Vzz_1e21_V_per_m2": 6.54, "asymmetry": 0.23, "isotope": "105Pd", "quadrupole_coupling_size_MHz": 104, "highest_NQR_line_MHz": 31.0}, "Sn1": {"Vzz_1e21_V_per_m2": 14.3, "asymmetry": 0.87}, "Sn2": {"Vzz_1e21_V_per_m2": 13.7, "asymmetry": 0.88}, "Sn3": {"Vzz_1e21_V_per_m2": 16.9, "asymmetry": 0.09}}}, "ground_state": {"method": "r²SCAN", "program": "our DFT code", "energy_above_hull_meV_per_atom": 0, "magnetic_order": "none"}, "notes_on_the_results": {"notes": ["At Pd, Sn1, Sn2 and Sn3, a coarser mesh of k-points may change the gradient by up to a quarter, or by 0.04 × 10²¹ V/m² where it is small.", "Where the asymmetry is near 1, Vzz's sign and axis say little."]}, "run_times": {"this_property": ["Our DFT code, r²SCAN single point with electric field gradients, 2 runs (14 atoms): 21 s (540 k-points) and 24 s (288 k-points) on 16 vCPUs (AMD EPYC)."]}}